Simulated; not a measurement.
{"title": "HF breaking the Si–Ge back bond of (*Ge)₂SiF₂, with H₂O as the proton's relay, on Si₀.₅Ge₀.₅(100)-(2×1), with one H on each dimer atom (after 1 HF), at site 4", "sort": "cleavage of a back bond", "process": "chemical etching, by neutral molecules or atoms in a vacuum, with no ions, light or solvent", "equation": "(*Ge)₂SiF₂ + HF(g) + H₂O(g) → (*Ge)SiF₃ + *GeH + H₂O(g)", "notation": "A star marks an atom that is bound to the rest of the solid, a dot a dangling bond, and (g) one molecule or atom in the gas.", "surface": "Si₀.₅Ge₀.₅(100)-(2×1), with one H on each dimer atom. On the reacting Si atom, F took the place of H. The surface had already been through (*Ge)₂(*GeH)SiF + HF(g) → (*Ge)₂SiF₂ + *GeH₂. Each earlier step gave the lowest such product that a search found, whatever its barrier.", "molecules": ["HF, hydrogen fluoride", "H₂O, water"], "series": [{"series": "A molecule breaks one of a surface atom's bonds (the etchant: HF; the surface: Si₀.₅Ge₀.₅(100)-(2×1), with one H on each dimer atom; the site: 4; the bond: to *Ge (a back bond); the atom's end groups: F₂; the atom's bonds to the solid: 2; the earlier steps: 1 × HF)", "what_changes": "the proton's relay", "here": "H₂O"}, {"series": "A molecule breaks one of a surface atom's bonds (the etchant: HF; the proton's relay: H₂O; the atom's end groups: F₂; the atom's bonds to the solid: 2; the earlier steps: 1 × HF; the kind of bond: one to the solid)", "what_changes": "the surface and its site, and where an atom has unlike bonds the one that breaks", "here": "Si₀.₅Ge₀.₅(100)-(2×1), with one H on each dimer atom; site 4; (*Ge)₂SiF₂; bond to *Ge (a back bond)"}, {"series": "A molecule breaks one of a surface atom's bonds (the etchant: HF; the proton's relay: H₂O; the surface: Si₀.₅Ge₀.₅(100)-(2×1), with one H on each dimer atom; the site: 4; the atom's end groups at first: F; the kind of bond: one to the solid; the earlier steps' gas: HF)", "what_changes": "the number of earlier steps on that atom, and where an atom has unlike bonds the one that breaks", "here": "1, (*Ge)₂SiF₂, bond to *Ge (a back bond)"}], "method": {"slab": "The slab was cut from the bulk crystal, with 7 atomic layers and an H-capped back. The lowest 2 layers and their H are held. For this record DFT relaxed all but the 32 held atoms of the slab's 82 (Ge₂₈Si₂₈H₂₄F₂), in a periodic cell of 11.07 by 11.07 Å at 90° (1.22 nm²) that is 25 Å high.", "dft": "Plane-wave PAW DFT, with a cutoff of 570 eV (around which the plane waves fade out), a 2×2 mesh of k-points shifted from Γ by 0.5 and 0.5 of a step, Gaussian smearing of 0.01 eV and a dipole correction. Each gas is one molecule in a box, at the same cutoff. Structures were converged on r²SCAN+rVV10's own forces, to 0.03 eV/Å unless a doubt says otherwise, by our optimiser, in which a learned potential only chooses the next point. Each energy is then a single point with a search for lower electronic states, magnetic ones included. The values in HSE06-D3(BJ), rev-vdW-DF2, RPBE and ωB97M-V are such single points on r²SCAN+rVV10's structures, and not those methods' own minima or saddles. RPBE has no dispersion term, so can put a state that dispersion binds, as it does a large adsorbed molecule, far too high. The values on a finer k-mesh are single points on the same structures.", "search": "Paths were searched with the potential PET-MAD (PET-MAD-S 1.6, learned from r²SCAN without spin), with D3(BJ) added. From 2 choices of reacting atoms it relaxed 158 poses with the bonds half made, tried to climb from 9 of them to saddles, and drove the bonds from 16 other starts, and found 21 paths, repeats included. 9 of the lowest paths were then tried in DFT. The record gives one that runs downhill from the gas if there is one, and otherwise the lowest, preferring those without side reactions. Each saddle has a negative curvature in DFT, and was followed down on both sides. A lower path, or another reaction altogether, may exist. Any barrier between the gas and the path's start wasn't searched for in DFT. Beside those counts, a second search from 38 new starts, with another learned potential, offered DFT two further paths. The lowest product was also sought by a second search, from new starts.", "clusters": "A value “on a cluster” is the slab's in ωB97M-V, plus the named method's less ωB97M-V's on H15F3Ge3OSi3, which is cut from each structure around the reacting atoms, with H on its 11 cut bonds. A gas is its own cluster. Those runs are the DFT code's, all-electron and scalar-relativistic, with the functionals in x2c-TZVPPall with added diffuse functions, and with no counterpoise correction. CCSD(T) is on restricted Hartree–Fock orbitals, with a frozen core and frozen natural orbitals, in x2c-TZVPPall, and MP2 adds the step to x2c-QZVPPall with diffuse functions, without extrapolating. Whatever the cluster leaves out, such as most of a molecule's binding by dispersion, stays the hybrid's. As a test of the cut, the change from r²SCAN+rVV10 to ωB97M-V in the reaction energy differs by 0.00 eV between cluster and slab, or 0% of that value.", "zero_point_terms": "They are harmonic, from the vibrations of 14 atoms at and around the reacting bonds, with all the others held.", "warnings": "The optimiser's points go through the program's interface for dynamics, which can warn of a trajectory's energy whenever the search jumps to an unrelated structure. A real change of electronic state at a given structure shows against its single point, and is then listed as a doubt."}, "known_errors": ["Where 17 saddles from the same search were set against experiments, mostly for small molecules on silicon and metals, r²SCAN+rVV10's energy from the gas was off by 0.38 eV on average (70% of their mean size), and too low in 16. Against seven measured activation energies of eliminations from silanes, halodisilanes and germanes in the gas, r²SCAN+rVV10 with zero-point terms was off by 0.18 eV on average (8%), and missed our mark on the changes between like reactions (0.28 eV off, or about 100% of their mean size). On those molecules ωB97M-V (7%) and CCSD(T) (5%) met our marks. The highest step of one atom's removal didn't predict the measured activation energies of eight whole etches of Si and SiO₂, and missed our mark. Three of those, all by halogens or their atoms, had a stage for which no path to a stable product was found, and the other five were off by 0.8 eV on average (about 80%).", "In a random 44 steps with a whole barrier, a harder search from another seed moved that by a mean 0.04 eV (3%), and lowered no highest saddle by over 0.05 eV, but in two it found only a barrier 0.3 or 0.5 eV (5 or 48%) higher. Of eight with a partial or stray path, it lowered one by 1.05 eV (75% of those barriers' mean). Of 11 with no barrier, it gave a saddle in one. ", "Energies are electronic ones, extrapolated to no smearing, with no zero-point, thermal or entropy terms and no spin–orbit coupling. They hold for this slab and coverage, and the slab's size wasn't varied for this case.", "A surface that earlier steps prepared may not be in its lowest form. "], "doubts": ["The alloy is one random arrangement, with each layer half Ge and every dimer Si–Ge, whereas Ge gathers at a real face.", "Some of these results are doubtful; see the notes after them."], "reacting_bonds": {"mechanism_searched": "The reacting Si atom gains F, and the Ge atom from which it parts gains H. The proton goes by way of H₂O, which takes it and gives up one of its own.", "site_and_mechanism": "by a relay", "bonds_to_form": ["Si53–F83", "O85–H84", "Ge45–H86"], "bonds_to_break": ["F83–H84", "O85–H86", "Si53–Ge45"]}, "outcome": "One saddle was found on the path.", "values": [{"quantity": "barrier, for a later part of the step", "definition": "The energy of the saddle less that of the adsorbed complex. The path itself starts 0.53 eV above the latter, and no barrier between those two was calculated.", "eV": {"r²SCAN+rVV10": 1.0, "CCSD(T) on a cluster": 1.35, "HSE06-D3(BJ)": 1.19, "rev-vdW-DF2": 1.0, "RPBE": 1.19, "ωB97M-V": 1.26, "r²SCAN+rVV10 on a finer k-mesh": 1.0}, "agreement": "The slab's 4 methods with dispersion span 0.26 eV, or 26% of r²SCAN+rVV10's value.", "zero_point_term_to_add_eV": {"r²SCAN+rVV10": -0.04}}, {"quantity": "saddle's energy from the gas, for a later part of the step", "definition": "The energy of the saddle less that of the reactants apart. It's negative where the saddle lies below the gas's level.", "eV": {"r²SCAN+rVV10": 0.14, "CCSD(T) on a cluster": 0.59, "HSE06-D3(BJ)": 0.44, "rev-vdW-DF2": 0.25, "RPBE": 1.08, "ωB97M-V": 0.45, "r²SCAN+rVV10 on a finer k-mesh": 0.14}, "agreement": "The slab's 4 methods with dispersion agree on the sign, and span 0.31 eV, or 221% of r²SCAN+rVV10's value. RPBE, without dispersion, has the same sign as r²SCAN+rVV10.", "zero_point_term_to_add_eV": {"r²SCAN+rVV10": 0.12}}, {"quantity": "reverse barrier, for a part of the step", "definition": "The energy of the saddle less that of the path's end.", "eV": {"r²SCAN+rVV10": 1.44, "CCSD(T) on a cluster": 1.82, "HSE06-D3(BJ)": 1.48, "rev-vdW-DF2": 1.33, "RPBE": 1.49, "ωB97M-V": 1.74, "r²SCAN+rVV10 on a finer k-mesh": 1.44}, "agreement": "The slab's 4 methods with dispersion span 0.41 eV, or 28% of r²SCAN+rVV10's value.", "zero_point_term_to_add_eV": {"r²SCAN+rVV10": 0.04}}, {"quantity": "adsorption energy", "definition": "The energy of the adsorbed complex less that of the reactants apart. It's negative where the gas binds, before it reacts. Only places near the reacting sites were searched.", "eV": {"r²SCAN+rVV10": -0.86, "CCSD(T) on a cluster": -0.76, "HSE06-D3(BJ)": -0.75, "rev-vdW-DF2": -0.74, "RPBE": -0.11, "ωB97M-V": -0.81, "r²SCAN+rVV10 on a finer k-mesh": -0.86}, "agreement": "The slab's 4 methods with dispersion agree on the sign, and span 0.12 eV, or 14% of r²SCAN+rVV10's value. RPBE, without dispersion, has the same sign as r²SCAN+rVV10.", "zero_point_term_to_add_eV": {"r²SCAN+rVV10": 0.16}}, {"quantity": "reaction energy", "definition": "The energy of the products apart less that of the reactants apart. It's negative where the step releases energy. The surface after was relaxed from this path's end, and may not be in its lowest form.", "eV": {"r²SCAN+rVV10": -1.16, "CCSD(T) on a cluster": -1.11, "HSE06-D3(BJ)": -0.94, "rev-vdW-DF2": -0.97, "RPBE": -0.64, "ωB97M-V": -1.15, "r²SCAN+rVV10 on a finer k-mesh": -1.15}, "agreement": "The slab's 4 methods with dispersion agree on the sign, and span 0.22 eV, or 19% of r²SCAN+rVV10's value. RPBE, without dispersion, has the same sign as r²SCAN+rVV10.", "zero_point_term_to_add_eV": {"r²SCAN+rVV10": 0.02}}, {"quantity": "reaction energy before anything leaves", "definition": "The energy of the path's end less that of the reactants apart.", "eV": {"r²SCAN+rVV10": -1.3, "CCSD(T) on a cluster": -1.22, "HSE06-D3(BJ)": -1.03, "rev-vdW-DF2": -1.08, "RPBE": -0.41, "ωB97M-V": -1.29, "r²SCAN+rVV10 on a finer k-mesh": -1.3}, "agreement": "The slab's 4 methods with dispersion agree on the sign, and span 0.27 eV, or 21% of r²SCAN+rVV10's value. RPBE, without dispersion, has the same sign as r²SCAN+rVV10.", "zero_point_term_to_add_eV": {"r²SCAN+rVV10": 0.08}}, {"quantity": "desorption energy of what leaves", "definition": "The energy of the products apart less that of the path's end. It includes the surface's relaxation afterwards, and no barrier to it was searched for.", "eV": {"r²SCAN+rVV10": 0.15, "CCSD(T) on a cluster": 0.11, "HSE06-D3(BJ)": 0.1, "rev-vdW-DF2": 0.1, "RPBE": -0.23, "ωB97M-V": 0.14, "r²SCAN+rVV10 on a finer k-mesh": 0.15}, "agreement": "The slab's 4 methods with dispersion agree on the sign, and span 0.05 eV, or 33% of r²SCAN+rVV10's value. RPBE, without dispersion, has the opposite sign to r²SCAN+rVV10.", "zero_point_term_to_add_eV": {"r²SCAN+rVV10": -0.06}}], "notes": ["A separate search over sites and conformers found no product of this equation alone that lies more than 0.05 eV below this path's.", "No rate is given, since the barrier or the vibrations that were calculated don't support one.", "HSE06-D3(BJ)'s values are less sure, since the program warned of the saddle (dispersion reference change)."], "states": {"about": "All of these are r²SCAN+rVV10's, unless a key names another method. An atom's number is its place in the cell, and a bonded neighbour is any atom within about 1.3 times the sum of the covalent radii, which at a saddle can be a mere contact. Energies count from the surface before the step, with any arriving gas far away. An imaginary wavenumber is from DFT's curvature along a direction that the optimiser's model gave, so its size is a lower limit. Stiff vibrations are the harmonic ones above 1300 cm⁻¹, of the atoms around the reacting bonds alone. Bader's charges are left out where their basins were doubtful, and on a slab with covalent bonds between like atoms, where their signs can mislead. Löwdin's are on another scale, and are too positive by the electrons that their orbitals miss, as their mean shows. A slab's gap and edges are those of the whole thin slab at its k-points, surface states and underside included, so they aren't the material's own. Those points omit Γ, so they can overstate even the slab's gap, and serve only to compare states. Where a molecule has no bound empty level, its LUMO is a state of its box. The dipole is the whole cell's, and is positive where its positive end is on top.", "in_order": [{"state": "the surface before the step", "is": "a minimum", "lengths_Å": {"Si53–Ge45": 2.37}, "stiff_vibrations_per_cm": [2065], "bonded_neighbours_Å": {"Ge45": "Si53 2.37, Si37 2.40, Si40 2.43, Ge52 2.45", "Si53": "F81 1.60, F80 1.60, Ge46 2.37, Ge45 2.37"}, "loewdin_charges_e": {"Ge45": -0.15, "Si53": 1.26, "mean of all atoms": 0.03}, "gap_eV": {"r²SCAN+rVV10": 1.69, "HSE06-D3(BJ)": 2.1}, "band_edges_from_the_vacuum_eV": {"r²SCAN+rVV10": {"highest_filled": -5.23, "lowest_empty": -3.53}, "HSE06-D3(BJ)": {"highest_filled": -5.45, "lowest_empty": -3.36}}, "dipole_e_Å": -0.11}, {"state": "the first arriving gas", "is": "a molecule of HF", "lengths_Å": {"F83–H84": 0.92}, "stiff_vibrations_per_cm": [4095], "bonded_neighbours_Å": {"F83": "H84 0.92", "H84": "F83 0.92"}, "loewdin_charges_e": {"F83": -0.46, "H84": 0.53, "mean of all atoms": 0.04}, "homo_lumo_gap_eV": {"r²SCAN+rVV10": 9.73, "HSE06-D3(BJ)": 10.74}}, {"state": "the second arriving gas", "is": "a molecule of H₂O", "lengths_Å": {"O85–H86": 0.96}, "stiff_vibrations_per_cm": [1643, 3811, 3912], "bonded_neighbours_Å": {"O85": "H86 0.96, H87 0.96", "H86": "O85 0.96"}, "loewdin_charges_e": {"O85": -0.73, "H86": 0.43, "mean of all atoms": 0.04}, "homo_lumo_gap_eV": {"r²SCAN+rVV10": 7.22, "HSE06-D3(BJ)": 7.97}}, {"state": "the adsorbed complex", "is": "a minimum off the path, the lowest that was found with the gas whole, which may lie at another site", "energy_eV": -0.86, "lengths_Å": {"O85–H84": 1.58, "F83–H84": 0.96, "O85–H86": 0.96, "H87–F80": 1.92, "F83–Ge52": 3.13}, "stiff_vibrations_per_cm": [1649, 2095, 3180, 3709, 3830], "bonded_neighbours_Å": {"Ge52": "H76 1.53, Ge44 2.44, Ge45 2.46, Si49 2.44", "F80": "Si53 1.62", "F83": "H84 0.96", "H84": "F83 0.96", "O85": "H86 0.96, H87 0.97", "H86": "O85 0.96", "H87": "O85 0.97"}, "loewdin_charges_e": {"Ge52": 0.11, "F80": -0.48, "F83": -0.49, "H84": 0.46, "O85": -0.66, "H86": 0.43, "H87": 0.42, "mean of all atoms": 0.03}, "gap_eV": {"r²SCAN+rVV10": 1.7, "HSE06-D3(BJ)": 2.11}, "dipole_e_Å": -0.05}, {"state": "the path's start", "is": "a minimum", "energy_eV": -0.34, "lengths_Å": {"Si53–F83": 1.65, "O85–H84": 1.02, "Ge45–H86": 4.01, "F83–H84": 2.49, "O85–H86": 1.0, "Si53–Ge45": 2.55}}, {"state": "the saddle", "is": "a saddle", "energy_eV": 0.14, "lengths_Å": {"Si53–F83": 1.62, "O85–H84": 0.99, "Ge45–H86": 2.01, "F83–H84": 2.65, "O85–H86": 1.09, "Si53–Ge45": 3.0}, "angles_deg": {"H84–F83–Si53": 76, "Ge45–Si53–F83": 73, "F83–H84–O85": 94, "H86–O85–H84": 101, "O85–H86–Ge45": 170, "Si53–Ge45–H86": 64}, "imaginary_wavenumber_per_cm": 80, "stiff_vibrations_per_cm": [1531, 1561, 1773, 1892, 3367, 3461], "bonded_neighbours_Å": {"Ge45": "Si37 2.42, Si40 2.43, Ge52 2.50", "Si53": "F81 1.61, F83 1.62, F80 1.64, Ge46 2.41", "F83": "Si53 1.62", "H84": "O85 0.99", "O85": "H87 0.98, H84 0.99, H86 1.09", "H86": "O85 1.09"}, "loewdin_charges_e": {"Ge45": -0.32, "Si53": 1.51, "F83": -0.49, "H84": 0.45, "O85": -0.47, "H86": 0.33, "mean of all atoms": 0.03}, "gap_eV": {"r²SCAN+rVV10": 1.47, "HSE06-D3(BJ)": 1.83}, "dipole_e_Å": 0.2}, {"state": "the path's end", "is": "a minimum", "energy_eV": -1.3, "lengths_Å": {"Si53–F83": 1.59, "O85–H84": 0.96, "Ge45–H86": 1.53, "F83–H84": 2.9, "O85–H86": 3.13, "Si53–Ge45": 3.87}, "stiff_vibrations_per_cm": [1629, 2046, 2096, 3762, 3851], "bonded_neighbours_Å": {"Ge45": "H86 1.53, Si37 2.38, Si40 2.40, Ge52 2.43", "Si53": "F81 1.59, F83 1.59, F80 1.59, Ge46 2.40", "F83": "Si53 1.59", "H84": "O85 0.96", "O85": "H87 0.96, H84 0.96", "H86": "Ge45 1.53"}, "loewdin_charges_e": {"Ge45": 0.06, "Si53": 1.65, "F83": -0.47, "H84": 0.41, "O85": -0.71, "H86": -0.07, "mean of all atoms": 0.03}, "gap_eV": {"r²SCAN+rVV10": 1.78, "HSE06-D3(BJ)": 2.19}, "dipole_e_Å": -0.12}, {"state": "the surface after the step", "is": "a minimum", "lengths_Å": {"Si53–F83": 1.59, "Ge45–H86": 1.54, "Si53–Ge45": 3.71}, "stiff_vibrations_per_cm": [2016, 2072], "bonded_neighbours_Å": {"Ge45": "H86 1.54, Si37 2.38, Si40 2.43, Ge52 2.43", "Si53": "F81 1.58, F80 1.59, F83 1.59, Ge46 2.37", "F83": "Si53 1.59", "H86": "Ge45 1.54"}, "loewdin_charges_e": {"Ge45": 0.06, "Si53": 1.67, "F83": -0.47, "H86": -0.07, "mean of all atoms": 0.03}, "gap_eV": {"r²SCAN+rVV10": 1.78, "HSE06-D3(BJ)": 2.18}, "band_edges_from_the_vacuum_eV": {"r²SCAN+rVV10": {"highest_filled": -5.36, "lowest_empty": -3.59}, "HSE06-D3(BJ)": {"highest_filled": -5.59, "lowest_empty": -3.41}}, "dipole_e_Å": -0.19}, {"state": "the leaving gas", "is": "a molecule of H₂O", "lengths_Å": {"O85–H84": 0.96}, "stiff_vibrations_per_cm": [1642, 3812, 3913], "bonded_neighbours_Å": {"H84": "O85 0.96", "O85": "H84 0.96, H87 0.96"}, "loewdin_charges_e": {"H84": 0.43, "O85": -0.73, "mean of all atoms": 0.04}, "homo_lumo_gap_eV": {"r²SCAN+rVV10": 7.22, "HSE06-D3(BJ)": 7.97}}]}, "structures": {"about": "Positions in Å of the reacting groups and the atoms that hold them, with the vacuum along +z. The minima and saddles are r²SCAN+rVV10's. The slab is periodic in its plane, so two bonded atoms may be printed a cell apart.", "the path's start": "Si37 8.33 5.58 12.42; Si40 11.09 2.78 12.55; Ge45 9.76 4.31 13.89; Ge46 12.31 6.92 14.02; Ge52 7.81 3.32 15.04; Si53 11.06 5.59 15.68; F80 12.06 4.29 16.06; F81 11.59 6.65 16.80; F83 9.80 5.16 16.65; H84 11.28 3.15 16.59; O85 10.65 2.43 16.94; H86 10.89 1.54 16.56; H87 9.70 2.67 16.69", "the saddle": "Si37 8.37 5.58 12.47; Si40 11.07 2.74 12.51; Ge45 9.83 4.30 13.91; Ge46 12.37 7.01 13.97; Ge52 7.81 3.36 15.04; Si53 11.23 6.09 15.88; F80 12.24 4.97 16.53; F81 11.46 7.34 16.87; F83 9.83 5.63 16.55; H84 11.42 3.54 16.90; O85 10.78 2.90 16.49; H86 10.56 3.41 15.56; H87 9.90 2.96 16.94", "the path's end": "Si37 8.28 5.57 12.36; Si40 11.11 2.70 12.51; Ge45 9.62 4.14 13.71; Ge46 12.44 7.03 14.05; Ge52 7.81 3.37 15.14; Si53 11.72 6.23 16.20; F80 12.83 5.20 16.67; F81 11.77 7.46 17.20; F83 10.35 5.54 16.64; H84 11.90 3.09 16.72; O85 11.10 2.70 16.35; H86 10.58 5.10 14.41; H87 10.39 3.24 16.71"}, "notes_on_the_results": {"doubts": ["The path's start lies 0.53 eV above the adsorbed complex. No path up to it was converged, so a higher saddle may lie there.", "At the path's start F83–H84 parted already. No saddle was located for that, and one may lie higher."]}, "run_times": ["r²SCAN+rVV10 relaxation, with the learned potential PET-MAD choosing the steps, 12 runs (80 to 87 atoms): 35 to 155 s each on 16 vCPUs (AMD EPYC, Intel Xeon).", "r²SCAN+rVV10 single point, with a search for lower electronic states, 16 runs (80 to 87 atoms): 61 to 636 s each on 16 vCPUs (AMD EPYC, Intel Xeon, Intel Xeon 6975P-C).", "search for the lowest product with the learned potential PET-MAD and D3(BJ), 3 runs (82 to 87 atoms): 153 to 213 s each on 16 vCPUs (AMD EPYC).", "r²SCAN+rVV10 relaxation of a molecule in the DFT code, with the learned potential PET-MAD choosing the steps, 3 runs (2 to 3 atoms): 11 to 24 s each on 8 vCPUs (AMD EPYC, Intel Xeon).", "r²SCAN+rVV10 single point of a molecule in the DFT code, with a search for lower electronic states, 6 runs (2 to 3 atoms): 12 to 39 s each on 8 vCPUs (AMD EPYC, Intel Xeon).", "relaxations with the learned potential PET-MAD and D3(BJ) (82 atoms): 94 s on 8 vCPUs (Intel Xeon).", "search for the step's paths with the learned potential PET-MAD and D3(BJ) (87 atoms): 1,476 s on 16 vCPUs (AMD EPYC).", "starts for a second search with the learned potential PET-MAD and D3(BJ) (87 atoms): 264 s on 8 vCPUs (AMD EPYC).", "searches for saddles and their ends with a learned potential, and not DFT (87 atoms): 201 s on one shared H100.", "single points on a second search's paths with the learned potential PET-MAD and D3(BJ) (87 atoms): 132 s on 4 vCPUs (AMD EPYC).", "r²SCAN+rVV10 search for saddles and their ends in the DFT code, with the learned potential PET-MAD choosing the steps (87 atoms): 1,288 s on 16 vCPUs (AMD EPYC).", "first guesses at the step's saddles with the learned potential PET-MAD and D3(BJ) (84 atoms): 145 s on 16 vCPUs (Intel Xeon).", "relaxations with a learned potential, and not DFT (84 atoms): 24 s on one shared H100.", "checks of the proposed structures with the learned potential PET-MAD and D3(BJ) (84 atoms): 15 s on 8 vCPUs (AMD EPYC).", "rev-vdW-DF2 single point of a molecule in the DFT code, with a search for lower electronic states, 3 runs (2 to 3 atoms): 9 to 32 s each on 8 vCPUs (AMD EPYC, Intel Xeon).", "RPBE single point of a molecule in the DFT code, with a search for lower electronic states, 3 runs (2 to 3 atoms): 6 to 20 s each on 8 vCPUs (AMD EPYC, Intel Xeon).", "HSE06-D3(BJ) single point of a molecule in the DFT code, with a search for lower electronic states, 3 runs (2 to 3 atoms): 12 to 36 s each on 8 vCPUs (AMD EPYC, Intel Xeon).", "ωB97M-V single point of a molecule in the DFT code, with a search for lower electronic states, 3 runs (2 to 3 atoms): 30 to 93 s each on 8 vCPUs (AMD EPYC, Intel Xeon).", "rev-vdW-DF2 single point, with a search for lower electronic states (82 atoms): 66 s on 16 vCPUs (AMD EPYC).", "RPBE single point, with a search for lower electronic states (82 atoms): 77 s on 16 vCPUs (AMD EPYC).", "HSE06-D3(BJ) single point, with a search for lower electronic states (82 atoms): 1,020 s on 16 vCPUs (Intel Xeon).", "ωB97M-V single point, with a search for lower electronic states (82 atoms): 3,179 s on 16 vCPUs (Intel Xeon).", "rev-vdW-DF2 single points on 4 structures in the DFT code, with a search for lower electronic states (87 atoms): 525 s on 16 vCPUs (Intel Xeon).", "RPBE single points on 4 structures in the DFT code, with a search for lower electronic states (87 atoms): 397 s on 16 vCPUs (AMD EPYC).", "HSE06-D3(BJ) single points on 4 structures in the DFT code, with a search for lower electronic states (87 atoms): 1,889 s on 16 vCPUs (AMD EPYC).", "ωB97M-V single points on 4 structures in the DFT code, with a search for lower electronic states (87 atoms): 12,687 s on 16 vCPUs (Intel Xeon).", "r²SCAN+rVV10 single points on 4 structures in the DFT code, with a search for lower electronic states (87 atoms): 2,494 s on 16 vCPUs (Intel Xeon).", "r²SCAN+rVV10 force constants by finite differences in the DFT code, 5 runs (82 to 87 atoms): 770 to 2,122 s each on 16 vCPUs (AMD EPYC, Intel Xeon).", "r²SCAN+rVV10 force constants by finite differences in the DFT code, 3 runs (2 to 3 atoms): 25 to 109 s each on 8 vCPUs (AMD EPYC, Intel Xeon).", "single points of a molecule or a capped cluster in HSE06-D3(BJ), ωB97M-V, r²SCAN+rVV10, in a triple-zeta basis, in the DFT code, 8 runs (2 to 25 atoms): 3 to 114 s each on 8 vCPUs (AMD EPYC, Intel Xeon).", "CCSD(T) of a molecule or a capped cluster in a triple-zeta basis, with MP2 in a quadruple-zeta one, in the DFT code, 5 runs (20 to 25 atoms): 84 to 284 s each on 32 vCPUs (AMD EPYC 9755, Intel Xeon).", "CCSD(T) of a molecule or a capped cluster in a triple-zeta basis, with MP2 in a quadruple-zeta one, in the DFT code, 3 runs (2 to 3 atoms): 4 to 14 s each on 8 vCPUs (AMD EPYC, Intel Xeon)."]}